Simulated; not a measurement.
{"formula": "Ca4Ru6O19", "space_group": "I23", "property": "electronic permittivity and Born charges", "method": {"name": "HSE06 perturbation theory, with the ions held, on the structure from r²SCAN, in its magnetic order and averaged over that order's domains", "program": "dft", "known_error": "In our tests of HSE06 on 15 magnetic insulators, beside four in which it gave no value or didn't finish, the electronic permittivity was typically 6% from the measured one, and no crystal's mean error was much over 10%, except in two compounds of Eu, whose values were 20 and 51% too high, but no tested crystal had a moment on a 4d or 5d metal."}, "notes": ["The indices and the reflectance, at normal incidence, hold well below the gap and above the vibrations, and the polarisability is by Clausius and Mossotti's relation.", "Tensors have x along a and y in the plane of a and b, and a Born tensor is that of the atom at its site's listed position, with a row for each direction of the field. An element's sites are numbered in the structure's order.", "The structure's stability wasn't tested in HSE06.", "The remaining notes are on the crystal's structure and ground state.", "r²SCAN can choose the wrong magnetic order, or give one to a crystal that really has none."], "caution": "Some of these results are doubtful; see the notes after them.", "values": {"electronic_permittivity": 7.46, "refractive_index": 2.73, "principal_refractive_indices": [2.732, 2.732, 2.732], "birefringence": 0.0, "reflectance_below_the_gap": 0.215, "electronic_polarisability_Å3_per_formula_unit": 60.9, "electronic_permittivity_tensor": [[7.46, 0, 0], [0, 7.46, 0], [0, 0, 7.46]], "born_charges_e": [{"site": "Ca", "mean": 2.62, "tensor": [[2.62, -0.35, 0.07], [0.07, 2.62, -0.35], [-0.35, 0.07, 2.62]]}, {"site": "Ru", "mean": 6.95, "tensor": [[8.52, 0, 0], [0, 4.16, 0.21], [0, 0.33, 8.17]]}, {"site": "O1", "mean": -2.41}, {"site": "O2", "mean": -2.53, "tensor": [[-1.91, 0, 0], [0, -1.21, 0.05], [0, -0.23, -4.46]]}, {"site": "O3", "mean": -2.88, "tensor": [[-1.12, 0.24, 0.06], [0.15, -5.25, 2.37], [0.16, 1.17, -2.28]]}]}, "structure": {"cell": {"a": 9.072}, "sites": [["Ca", "8c", 0.1437, 0.1437, 0.1437], ["Ru", "12e", 0.165, 0.5, 0], ["O", "2a", 0, 0, 0], ["O", "12d", 0.3622, 0, 0], ["O", "24f", 0.0095, 0.2846, 0.3288]], "relaxed_in": "r²SCAN", "starting_structure": "a calculated one from the Alexandria database"}, "ground_state": {"method": "r²SCAN", "program": "dft", "energy_above_hull_meV_per_atom": 60, "magnetic_order": "antiferromagnetic"}, "notes_on_the_results": {"notes": ["Where the gap without exact exchange is narrow or closed, as it is here, HSE06's electronic permittivity can be far off.", "The remaining notes are on the crystal's structure and ground state.", "In its magnetic order, a distortion shifts atoms by up to 0.02 Å, which is averaged out in the structure that is given.", "Without a U, the gap in r²SCAN of a compound with moments on an open d shell can be several times too narrow.", "The ground state leaves out spin–orbit coupling, which is strong on Ru, and can change or remove the moments, and with them the order and any gap."]}, "run_times": {"this_property": ["HSE06 single point (58 atoms, 3×3×3 k-mesh, spin-polarised): 5.2 min on 16 vCPUs (Intel Xeon).", "HSE06 DFPT permittivity and Born charges with their ground state (58 atoms, 3×3×3 k-mesh, further k-points of its own for the field's response, spin-polarised): 46 min on 32 vCPUs (Intel Xeon).", "Together these used 26 vCPU-hours."]}}